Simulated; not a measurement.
{"material": "amorphous SiO₂/largely crystalline HfO₂ with an oxide layer of 50% Dy and 50% Li", "family": "dipole layers between amorphous silica and largely crystalline hafnia", "design": {"dopant": "Li", "codopant": "Dy", "share": 50}, "added_cations_1e14_per_cm2": {"Dy": 3.63, "Li": 3.63}, "method": "Learned potentials made this structure. NEP89 quenched the two films, and PET-MAD relaxed them, and then, with every mass set to 25 u, melted the middle of the stack at 5000 K, held it at 3200 K for 4.5 ps, cooled it to 1400 K in 9 ps and then to 100 K, and relaxed it. r²SCAN in our DFT code at 500 eV (PAW, Γ point, dipole correction) then relaxed it for up to 12 steps, towards 0.12 eV/Å. Atoms tagged 0 stayed where the potentials put them, and those tagged 2 moved as one body. The undoped stacks' and crystalline oxides' values were calculated beforehand in our DFT code, with the same PAW files. A threshold shift is the vacuum step of a blank, which is the same stack with a layer of HfO₂, less this stack's. The learned potential is poor for open 4f shells, so it melted Y in place of Dy, and only the DFT relaxation tells the two apart. There Dy is trivalent, with its 4f electrons held in the core, so their levels are left out of the gap.", "check_against_measurements": "This method missed its check: for six elements, differences between mean shifts were 0.32 V off, where 0.25 was allowed and predicting no change gives 0.44. That supports a large change's direction, and not its size. The other quantities are unchecked. Measured with Dy alone, in other stacks: about −0.25 V from a 1 nm cap, of which an unknown share reached the interface (Van Elshocht et al., Journal of Vacuum Science and Technology B 27, 209, 2009). No measured shift was compared for Li.", "limits": "There is no silicon channel, gate metal or fixed charge, and the layer was put at the interface by hand. The potentials have no explicit long-range electrostatics. PET-MAD's energies favour large dipoles more than r²SCAN's do, so it probably exaggerates differences between layers. The slab's free faces can set its gap. The melt's height is fixed by an assumed volume for each oxide, which the added thickness mostly repeats.", "note": "This is one small glass. Its step scatters from glass to glass by 0.6 to 1.2 V, depending on the layer, so only the mean of many is a prediction. A state's shares are as our DFT code divides it among the atoms, and another division would give other shares.", "caution": "Some of these results are doubtful; see the notes after them.", "zero_of_the_shifts": "The blank only adds HfO₂ to HfO₂, which should shift nothing, yet its vacuum step lies 0.26 ± 0.05 V from that of the stack with no layer, for an unknown cause. So the zero of these shifts is unsure by about that much, and those from the blank were mostly more negative than the measured ones.", "threshold_shift_of_all_cells_V": {"mean": -0.614, "standard_error": 0.071, "cells": 128, "mean_from_the_stack_with_no_layer": -0.349}, "r2SCAN": {"vacuum_step_hafnia_less_silica_eV": -0.525, "slab_gap_eV": 4.313, "highest_filled_state_shares": {"O": 0.95, "Si": 0.0, "Hf": 0.05, "Dy": 0.0, "Li": 0.0}, "lowest_empty_state_shares": {"O": 0.62, "Si": 0.2, "Hf": 0.03, "Dy": 0.1, "Li": 0.05}, "threshold_shift_V": -0.359, "largest_force_left_eV_per_angstrom": 0.215, "dopants": {"Dy": {"effective_coordination_number": 4.62, "oxygen_bond_angstrom": 2.211, "share_of_its_oxygens_on_Si": 0.17, "share_of_its_oxygens_on_Hf": 0.83}, "Li": {"effective_coordination_number": 2.79, "oxygen_bond_angstrom": 1.958, "share_of_its_oxygens_on_Si": 0.23, "share_of_its_oxygens_on_Hf": 0.69}}, "Si_O_Si_bridges": 47, "oxygens_on_one_Si": 3, "O_O_bonds": 0}, "structure_from_the_learned_potentials": {"cell_angstrom": [10.5, 10.5, 28.0], "elements": "O Si O O O O Si O O O Si O O Si O O Si Si Si O O Si O O O Si Si O Si O O O Si O O Si Si O O Si O Si O Si O O O O Si Si O O Si O O Si O O Si O O O O O O O Si O O O Si O O O Hf O O O O O Hf O O Hf O O Hf O O O Hf O O O Hf O O O Hf O Hf O O O O O O O O O O O Hf O O Hf Hf Hf O O Hf O O Hf Hf Hf Hf Hf Hf Hf O O O Hf Hf Hf O O O O O O Hf O Dy O O Dy Dy O Li Li O O O O Dy Li O Li", "tags": "0100100010110011011101001011001101001001100010000001001000010111011011111122122211121122122121122121112221121222221121222221212221111111211112121111111111111111", "positions_angstrom": [[7.891, 5.193, 6.173], [9.311, 1.791, 10.232], [6.822, 0.282, 7.903], [1.609, 0.13, 7.853], [1.887, 1.62, 10.136], [0.536, 1.276, 5.732], [8.693, 3.921, 6.837], [8.406, 7.182, 7.874], [3.526, 9.135, 11.794], [0.491, 7.145, 7.767], [8.764, 4.71, 9.937], [7.785, 1.685, 9.736], [2.058, 3.404, 5.223], [9.74, 7.282, 8.813], [9.649, 6.12, 9.996], [7.063, 8.95, 9.788], [4.563, 2.6, 8.112], [2.42, 8.088, 11.225], [2.066, 5.103, 11.402], [7.276, 5.085, 10.417], [5.439, 8.671, 7.606], [9.996, 9.383, 10.972], [3.94, 5.146, 5.084], [1.858, 6.798, 5.494], [2.411, 5.297, 9.771], [4.308, 0.776, 5.783], [5.96, 5.937, 10.933], [0.914, 8.749, 11.52], [6.03, 9.64, 8.757], [7.02, 7.79, 5.7], [6.085, 9.969, 11.971], [4.017, 1.226, 11.712], [7.302, 1.797, 8.169], [9.888, 8.76, 9.474], [4.41, 7.724, 5.338], [0.564, 7.515, 6.17], [7.106, 8.771, 11.42], [9.622, 7.086, 5.542], [4.414, 2.258, 5.034], [3.181, 2.343, 10.852], [9.827, 0.52, 11.129], [1.221, 1.483, 8.656], [6.127, 2.892, 8.209], [3.434, 6.524, 5.82], [5.23, 5.132, 12.092], [3.928, 3.719, 7.157], [5.436, 10.142, 5.426], [4.317, 1.161, 7.375], [8.194, 6.815, 6.294], [3.628, 3.622, 5.568], [8.135, 2.38, 6.885], [2.543, 6.627, 11.961], [0.884, 2.815, 6.152], [3.536, 6.479, 7.43], [10.132, 1.588, 8.87], [1.424, 10.497, 6.232], [8.848, 4.271, 8.398], [2.868, 0.084, 5.495], [5.616, 8.594, 5.989], [9.344, 3.368, 10.803], [0.703, 9.109, 5.913], [6.492, 7.304, 11.669], [2.828, 3.648, 11.74], [4.824, 10.218, 9.698], [10.112, 3.799, 6.064], [4.075, 2.782, 9.608], [3.413, 6.422, 9.066], [1.507, 2.741, 7.668], [4.93, 6.239, 9.695], [8.708, 8.792, 11.778], [4.596, 10.253, 11.308], [2.773, 7.833, 9.65], [3.558, 1.168, 16.328], [3.587, 4.491, 15.081], [10.109, 0.594, 21.436], [8.361, 9.978, 21.15], [10.078, 0.788, 19.321], [6.609, 9.656, 22.961], [8.36, 7.254, 20.957], [8.356, 2.005, 20.95], [10.248, 9.915, 17.331], [9.922, 3.324, 18.763], [6.485, 0.365, 15.898], [4.858, 8.509, 22.538], [10.138, 6.047, 19.302], [7.385, 3.196, 17.468], [1.358, 8.51, 22.542], [1.357, 4.732, 21.152], [7.614, 8.941, 14.157], [4.858, 9.979, 21.147], [8.358, 3.256, 22.536], [4.982, 6.509, 17.348], [8.359, 4.73, 21.15], [1.229, 6.238, 17.201], [8.447, 7.287, 18.803], [3.109, 1.963, 22.906], [3.113, 7.214, 22.914], [6.447, 5.493, 15.363], [6.608, 5.843, 21.441], [2.989, 1.095, 19.227], [6.791, 9.912, 17.703], [1.128, 0.944, 17.282], [4.856, 4.731, 21.151], [6.605, 7.215, 22.909], [6.607, 1.964, 22.904], [3.096, 6.177, 19.27], [8.512, 5.906, 17.171], [4.854, 7.256, 20.954], [3.033, 8.746, 19.217], [4.856, 2.005, 20.95], [10.105, 1.962, 22.909], [1.358, 9.98, 21.149], [3.108, 0.594, 21.435], [1.355, 7.258, 20.96], [1.56, 8.91, 17.233], [8.361, 2.008, 18.748], [8.36, 8.508, 22.54], [10.357, 4.781, 17.394], [3.107, 9.656, 22.962], [1.355, 2.007, 20.952], [4.857, 3.256, 22.536], [10.11, 9.655, 22.965], [10.106, 7.213, 22.918], [1.391, 7.488, 18.826], [10.108, 5.846, 21.444], [1.152, 2.132, 18.895], [1.356, 3.258, 22.538], [6.61, 0.592, 21.434], [3.107, 5.846, 21.443], [5.178, 4.691, 14.036], [4.876, 3.75, 17.686], [8.58, 0.682, 17.217], [6.706, 0.818, 19.187], [8.286, 0.123, 14.894], [4.74, 7.703, 18.923], [6.484, 5.022, 17.473], [6.607, 4.404, 22.964], [6.794, 5.855, 19.276], [8.91, 5.78, 13.626], [10.083, 8.547, 18.882], [1.746, 3.615, 17.708], [10.107, 4.403, 22.966], [3.004, 10.282, 17.656], [3.106, 4.404, 22.966], [3.209, 5.158, 17.137], [6.689, 8.431, 19.128], [8.513, 1.747, 13.729], [9.7, 3.825, 13.637], [5.363, 2.179, 16.096], [10.372, 3.936, 15.62], [1.951, 2.291, 16.145], [6.788, 1.864, 12.968], [0.639, 4.915, 12.096], [4.847, 9.381, 17.568], [5.745, 2.866, 14.079], [10.032, 9.853, 15.377], [8.059, 7.076, 15.098], [4.536, 2.512, 19.196], [8.227, 8.559, 17.061], [10.025, 6.467, 12.309]]}, "structure_after_r2SCAN": {"cell_angstrom": [10.5, 10.5, 28.0], "elements": "O Si O O O O Si O O O Si O O Si O O Si Si Si O O Si O O O Si Si O Si O O O Si O O Si Si O O Si O Si O Si O O O O Si Si O O Si O O Si O O Si O O O O O O O Si O O O Si O O O Hf O O O O O Hf O O Hf O O Hf O O O Hf O O O Hf O O O Hf O Hf O O O O O O O O O O O Hf O O Hf Hf Hf O O Hf O O Hf Hf Hf Hf Hf Hf Hf O O O Hf Hf Hf O O O O O O Hf O Dy O O Dy Dy O Li Li O O O O Dy Li O Li", "tags": "0100100010110011011101001011001101001001100010000001001000010111011011111122122211121122122121122121112221121222221121222221212221111111211112121111111111111111", "positions_angstrom": [[7.891, 5.193, 6.173], [9.31, 1.756, 10.204], [6.822, 0.282, 7.903], [1.609, 0.13, 7.853], [1.824, 1.68, 10.142], [0.536, 1.276, 5.732], [8.693, 3.921, 6.837], [8.406, 7.182, 7.874], [3.596, 9.093, 11.765], [0.491, 7.145, 7.767], [8.792, 4.725, 9.921], [7.777, 1.698, 9.734], [2.058, 3.404, 5.223], [9.74, 7.282, 8.813], [9.696, 6.12, 9.978], [6.98, 8.998, 9.911], [4.563, 2.6, 8.112], [2.46, 8.085, 11.206], [2.074, 5.114, 11.343], [7.314, 5.128, 10.371], [5.439, 8.671, 7.606], [10.038, 9.353, 10.904], [3.94, 5.146, 5.084], [1.858, 6.798, 5.494], [2.503, 5.288, 9.744], [4.308, 0.776, 5.783], [5.986, 6.008, 10.793], [0.974, 8.764, 11.45], [6.03, 9.64, 8.757], [7.02, 7.79, 5.7], [6.061, 10.21, 11.888], [3.901, 1.202, 11.67], [7.302, 1.797, 8.169], [9.938, 8.785, 9.386], [4.41, 7.724, 5.338], [0.564, 7.515, 6.17], [7.108, 8.81, 11.693], [9.622, 7.086, 5.542], [4.414, 2.258, 5.034], [3.144, 2.356, 10.834], [9.852, 0.489, 11.077], [1.221, 1.483, 8.656], [6.127, 2.892, 8.209], [3.434, 6.524, 5.82], [5.114, 5.089, 11.742], [3.928, 3.719, 7.157], [5.436, 10.142, 5.426], [4.317, 1.161, 7.375], [8.194, 6.815, 6.294], [3.628, 3.622, 5.568], [8.135, 2.38, 6.885], [2.54, 6.615, 11.945], [0.884, 2.815, 6.152], [3.536, 6.479, 7.43], [10.118, 1.58, 8.829], [1.424, 10.497, 6.232], [8.848, 4.271, 8.398], [2.868, 0.084, 5.495], [5.616, 8.594, 5.989], [9.351, 3.351, 10.758], [0.703, 9.109, 5.913], [6.438, 7.293, 11.674], [2.848, 3.665, 11.752], [4.754, 10.249, 9.616], [10.112, 3.799, 6.064], [4.053, 2.777, 9.598], [3.463, 6.45, 9.044], [1.507, 2.741, 7.668], [5.028, 6.357, 9.523], [8.808, 8.669, 11.657], [4.571, 10.278, 11.23], [2.783, 7.826, 9.631], [3.194, 0.936, 15.754], [3.271, 4.077, 14.687], [9.758, 0.354, 20.878], [8.01, 9.738, 20.592], [9.711, 0.534, 18.737], [6.258, 9.416, 22.403], [8.009, 7.015, 20.399], [8.005, 1.765, 20.392], [9.916, 9.71, 16.767], [9.571, 3.084, 18.24], [6.122, 0.146, 15.33], [4.507, 8.269, 21.98], [9.788, 5.826, 18.748], [7.052, 2.953, 16.909], [1.006, 8.271, 21.984], [1.006, 4.492, 20.594], [7.248, 8.83, 13.443], [4.507, 9.739, 20.589], [8.006, 3.016, 21.978], [4.656, 6.275, 16.823], [8.008, 4.49, 20.592], [0.904, 6.011, 16.666], [8.082, 7.059, 18.243], [2.758, 1.724, 22.348], [2.762, 6.975, 22.356], [6.088, 5.27, 14.836], [6.257, 5.604, 20.883], [2.641, 0.842, 18.659], [6.413, 9.682, 17.144], [0.779, 0.735, 16.705], [4.505, 4.491, 20.593], [6.254, 6.976, 22.351], [6.256, 1.724, 22.346], [2.753, 5.97, 18.722], [8.182, 5.675, 16.604], [4.503, 7.016, 20.396], [2.67, 8.53, 18.647], [4.505, 1.765, 20.392], [9.753, 1.722, 22.351], [1.006, 9.74, 20.591], [2.756, 0.354, 20.877], [1.004, 7.018, 20.402], [1.195, 8.686, 16.659], [8.018, 1.771, 18.195], [8.008, 8.268, 21.982], [10.03, 4.563, 16.92], [2.756, 9.417, 22.404], [1.003, 1.767, 20.394], [4.506, 3.016, 21.978], [9.759, 9.415, 22.407], [9.754, 6.973, 22.36], [1.038, 7.273, 18.272], [9.756, 5.606, 20.886], [0.805, 1.882, 18.353], [1.005, 3.018, 21.98], [6.259, 0.353, 20.876], [2.756, 5.606, 20.885], [4.805, 4.422, 13.572], [4.56, 3.51, 17.208], [8.227, 0.472, 16.61], [6.359, 0.586, 18.611], [7.953, 0.052, 14.398], [4.381, 7.486, 18.379], [6.149, 4.771, 16.947], [6.256, 4.164, 22.406], [6.477, 5.61, 18.722], [8.798, 5.685, 13.334], [9.706, 8.318, 18.279], [1.438, 3.418, 17.307], [9.756, 4.163, 22.408], [2.646, 10.058, 17.075], [2.755, 4.164, 22.408], [2.878, 4.915, 16.664], [6.342, 8.212, 18.575], [8.274, 1.665, 13.295], [9.536, 3.715, 13.266], [4.981, 1.973, 15.571], [10.199, 3.584, 15.22], [1.607, 2.138, 15.586], [6.551, 1.687, 12.416], [0.622, 4.891, 11.951], [4.49, 9.141, 16.992], [5.518, 2.665, 13.589], [9.636, 9.654, 14.808], [7.605, 6.878, 14.586], [4.17, 2.261, 18.653], [7.805, 8.311, 16.45], [10.014, 6.481, 12.177]]}, "notes_on_the_results": {"known_limit": "Where our DFT code holds a lanthanide's 4f shell in the core, it uses pslibrary's PAW files with an added f projector. That projector was set by agreement with VASP, so a repeat in VASP isn't wholly independent. "}, "run_times": ["melt and quench of 2 cells with the learned potential PET-MAD, 64 runs (160 atoms): 2,082 to 7,195 s each on 4 vCPUs (AMD EPYC, Intel Xeon).", "r²SCAN relaxation in our DFT code, 128 runs (160 atoms): 103 to 866 s each on 16 vCPUs (AMD EPYC, Intel Xeon).", "HSE06 single point in our DFT code, 4 runs (160 atoms): 633 to 886 s each on 16 vCPUs (AMD EPYC, Intel Xeon)."]}